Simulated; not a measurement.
{"formula": "Cr2AlC", "space_group": "P6_3/mmc", "property": "a first look at the mean thermal expansion and, from orthorhombic up, each axis's", "method": {"name": "quasi-harmonic phonons in a learned potential, starting from the crystal as relaxed in r²SCAN", "program": "the learned potential PET-OMat", "settings": {"potential": "PET-OMat"}, "run_in": "PET-OMat", "by_quantity": ["bulk modulus: PET-OMat, Reuss's bound at 300 K, on a structure that the potential relaxed and DFT didn't", "Grüneisen parameter: PET-OMat, quasi-harmonic to first order, on a structure that the potential relaxed and DFT didn't, at 300 K", "heat capacity: PET-OMat, quasi-harmonic to first order, at constant pressure, on a structure that the potential relaxed and DFT didn't, at 300 K", "linear thermal expansion: PET-OMat, quasi-harmonic to first order, on a structure that the potential relaxed and DFT didn't, at 300 K; a mean over directions", "mean linear thermal expansion: PET-OMat, quasi-harmonic to first order, on a structure that the potential relaxed and DFT didn't; a mean over directions"], "in_general": "The potential, not DFT, relaxes the crystal, whose phonons are calculated with it pulled and pushed. Grüneisen's relation gives the expansion, at the volume of 0 K. A potential's phonons can change erratically with strain. Which axis expands most is often wrong. The potential gives the forces and stresses. Our own scripts relax the crystal and take its compliance and force constants by finite differences, phonopy interpolates those, and the scripts sum over the modes.", "caveats": ["This first-order formula was chosen here over the full quasi-harmonic one because it matched measured expansions better, and this crystal may have been among those compared."]}, "values": {"mean_linear_thermal_expansion_at_300_K_by_a_learned_potential_in_10⁻⁶/K": 8.4, "mean_linear_thermal_expansion_from_300_to_1000_K_by_a_learned_potential_in_10⁻⁶/K": 9.8, "mean_Grüneisen_parameter_at_300_K_by_a_learned_potential": 1.46, "thermal_pressure_coefficient_at_300_K_by_a_learned_potential_in_MPa/K": 4.18, "Reuss_bulk_modulus_at_300_K_by_a_learned_potential_in_GPa": "164.2 (and 169.8 at 0 K without vibrations)", "heat_capacity_at_constant_pressure_at_300_K_by_a_learned_potential_in_J/(K·mol_of_atoms)": 19.5, "thermal_expansion_along_a_at_300_K_by_a_learned_potential_in_10⁻⁶/K": 11.5, "thermal_expansion_along_b_at_300_K_by_a_learned_potential_in_10⁻⁶/K": 11.5, "thermal_expansion_along_c_at_300_K_by_a_learned_potential_in_10⁻⁶/K": 2.1}, "structure": {"cell": {"a": 2.852, "c": 12.795}, "sites": [["Cr", "4f", "1/3", "2/3", 0.5857], ["Al", "2c", "1/3", "2/3", 0.25], ["C", "2a", 0, 0, 0]], "relaxed_in": "r²SCAN", "starting_structure": "a calculated one from the Materials Project"}, "notes_on_the_results": {"notes": ["Thermal expansion, quasi-harmonic to first order, in the learned potential PET-OMat, which learned PBE. The potential itself relaxed the crystal, to 11.10 Å³ per atom, and every value here is for that structure, which DFT didn't relax. The phonons are on a dense mesh, with the crystal pulled and pushed a little. The axes are those of its cell in P6_3/mmc, with a = 2.84 and c = 12.71 Å. The values along them are very unsure: the length of our pulls alone can part two equivalent directions by 10 × 10⁻⁶/K, as it did when hcp Zr was treated as orthorhombic. It leaves out electrons, spins, defects, melting and other changes of phase, and any anharmonicity beyond the modes' shift with strain. PET-OMat takes no spins as input, and learned mostly from parallel ones.", "At 300 K the mean linear coefficient is 8.4 × 10⁻⁶/K: 11.5 across c and 2.1 along c. The mean coefficient is 3.1 at 100 K, 6.8 at 200 K, 9.2 at 400 K, 9.6 at 500 K, 10.0 at 700 K, 10.3 at 1000 K and 10.4 at 1300 K, and averages 9.8 from 300 to 1000 K. The modes and the stiffness are kept as at 0 K, so a real crystal's coefficient usually rises further when hot.", "At 300 K the coefficient is the mean Grüneisen parameter, 1.46, times the heat capacity, 2.86 J/(K cm³), over three times the bulk modulus, 166.2 GPa by Reuss's bound, all at the volume that zero-point motion gives at 0 K. The first two multiply to the thermal pressure coefficient, by which the pressure rises at fixed volume: 4.18 MPa/K.", "The lowest third of the modes, at 203 cm⁻¹ on average and with 66% of their kinetic energy on Cr, have a Grüneisen parameter of 1.54, and add 3.5 × 10⁻⁶/K to the mean coefficient. For the middle third (293 cm⁻¹, 62% on Cr) those are 1.51 and 3.2, and for the highest (585 cm⁻¹, 69% on C) 1.26 and 1.7.", "If the cell were held, the thermal pressure would grow by 4.65 across c and 3.07 along c, in MPa/K. The compliances that turn that into strain, at the volume of 0 K, are S₁₁ + S₁₂ = 3.17, S₁₃ = −1.05 and S₃₃ = 3.87 per TPa.", "Zero-point motion changes the static crystal's volume by +0.76%, and warming to 300 K by a further +0.42%. That takes the bulk modulus from the static crystal's 169.8 GPa to 164.2. The heat capacity at 300 K is 19.2 J/(K·mol of atoms) at constant volume, and 19.5 at constant pressure."], "on_the_method": {"caveats": ["The phonons are on a dense mesh, with the crystal pulled and pushed a little. The axes are those of its cell in P6_3/mmc, with a = 2.84 and c = 12.71 Å. The values along them are very unsure: the length of our pulls alone can part two equivalent directions by 10 × 10⁻⁶/K, as it did when hcp Zr was treated as orthorhombic. It leaves out electrons, spins, defects, melting and other changes of phase, and any anharmonicity beyond the modes' shift with strain."]}}, "run_times": {"this_calculation": ["The learned potential PET-OMat, relaxation (8 atoms): 10 s on 4 vCPUs (Intel Xeon).", "The learned potential PET-OMat, relaxation, and quasi-harmonic phonons in supercells (8-atom unit cell): 2.4 min on 4 vCPUs (Intel Xeon).", "Together these used 10 vCPU-minutes."]}}